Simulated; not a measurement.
{"formula": "Zn2In2S5", "space_group": "P6_3mc", "property": "shifts of the vibrations at Γ with pressure", "method": {"name": "harmonic modes at Γ, from force constants by displacements in r²SCAN+rVV10, in cells with 1% less and more volume, with the shape and atoms relaxed", "program": "The DFT code, with our own scripts for the modes and their slopes", "known_error": "In our tests on 14 insulators without moments, half of 62 measured slopes, all under 10 cm⁻¹ per GPa, were met within 0.4, and nine in ten within 1.1."}, "notes": ["A Grüneisen parameter is −d ln ν/d ln V, and a slope is that times the frequency over the bulk modulus, both at zero pressure and 0 K.", "Under 50 cm⁻¹ neither a Grüneisen parameter nor a slope counts as a value, since a small error in the forces can change them much.", "In our tests, two codes' Grüneisen parameters differed by up to 0.15 for lines above 170 cm⁻¹, and mostly by up to 0.4 for those from 90 to 150, and none under 90 was compared. For a line near 90 cm⁻¹ that pressure softens fast, they were −5.9 and −4.4.", "Polar modes are taken at their transverse frequencies."], "caution": "Some of these results are doubtful; see the notes after them.", "values": {"highest_mode_slope_cm-1_per_GPa": 5.3, "highest_mode_gruneisen_parameter": 0.82, "least_gruneisen_parameter_of_modes_from_50_cm-1": 0.1, "modes": [{"frequency_cm-1": 19, "symmetry": "E2", "allowed_in": "Raman", "gruneisen_parameter": null, "slope_cm-1_per_GPa": null, "kinetic_energy_and_motion": "In 47%, S 31%, Zn 22%"}, {"frequency_cm-1": 22, "symmetry": "E2", "allowed_in": "Raman", "gruneisen_parameter": null, "slope_cm-1_per_GPa": null, "kinetic_energy_and_motion": "In 47%, S 27%, Zn 26%"}, {"frequency_cm-1": 33, "symmetry": "E1", "allowed_in": "Raman and infrared", "gruneisen_parameter": null, "slope_cm-1_per_GPa": null, "kinetic_energy_and_motion": "In 60%, S 25%"}, {"frequency_cm-1": 43, "symmetry": "E1", "allowed_in": "Raman and infrared", "gruneisen_parameter": null, "slope_cm-1_per_GPa": null, "kinetic_energy_and_motion": "Zn 57%, S 28%, In 15%"}, {"frequency_cm-1": 43, "symmetry": "B1", "allowed_in": "neither Raman nor infrared", "gruneisen_parameter": null, "slope_cm-1_per_GPa": null, "kinetic_energy_and_motion": "In 50%, S 26%, Zn 24%"}, {"frequency_cm-1": 47, "symmetry": "E2", "allowed_in": "Raman", "gruneisen_parameter": null, "slope_cm-1_per_GPa": null, "kinetic_energy_and_motion": "Zn 50%, In 26%, S 24%"}, {"frequency_cm-1": 50, "symmetry": "E2", "allowed_in": "Raman", "gruneisen_parameter": null, "slope_cm-1_per_GPa": null, "kinetic_energy_and_motion": "Zn 44%, In 31%, S 25%"}, {"frequency_cm-1": 51, "symmetry": "E1", "allowed_in": "Raman and infrared", "gruneisen_parameter": 0.1, "slope_cm-1_per_GPa": 0.1, "kinetic_energy_and_motion": "Zn 46%, In 31%, S 23%"}, {"frequency_cm-1": 68, "symmetry": "B1", "allowed_in": "neither Raman nor infrared", "gruneisen_parameter": 1.2, "slope_cm-1_per_GPa": 1.4, "kinetic_energy_and_motion": "In 40%, S 34%, Zn 27%"}, {"frequency_cm-1": 93, "symmetry": "A1", "allowed_in": "Raman and infrared", "gruneisen_parameter": 2.5, "slope_cm-1_per_GPa": 3.7, "kinetic_energy_and_motion": "In 58%, S 25%, Zn 17%"}, {"frequency_cm-1": 117, "symmetry": "A1", "allowed_in": "Raman and infrared", "gruneisen_parameter": 2.4, "slope_cm-1_per_GPa": 4.4, "kinetic_energy_and_motion": "Zn 47%, S 27%, In 26%"}, {"frequency_cm-1": 129, "symmetry": "B1", "allowed_in": "neither Raman nor infrared", "gruneisen_parameter": 2.7, "slope_cm-1_per_GPa": 5.6, "kinetic_energy_and_motion": "Zn 41%, In 40%, S 18%"}, {"frequency_cm-1": 169, "symmetry": "E1", "allowed_in": "Raman and infrared", "gruneisen_parameter": 1.4, "slope_cm-1_per_GPa": 3.6, "kinetic_energy_and_motion": "S 90%"}, {"frequency_cm-1": 169, "symmetry": "E2", "allowed_in": "Raman", "gruneisen_parameter": 1.4, "slope_cm-1_per_GPa": 3.6, "kinetic_energy_and_motion": "S 90%"}, {"frequency_cm-1": 183, "symmetry": "B1", "allowed_in": "neither Raman nor infrared", "gruneisen_parameter": 0.86, "slope_cm-1_per_GPa": 2.5, "kinetic_energy_and_motion": "Zn 56%, In 28%, S 16%"}, {"frequency_cm-1": 184, "symmetry": "A1", "allowed_in": "Raman and infrared", "gruneisen_parameter": 0.97, "slope_cm-1_per_GPa": 2.8, "kinetic_energy_and_motion": "Zn 50%, In 33%, S 17%"}, {"frequency_cm-1": 195, "symmetry": "A1", "allowed_in": "Raman and infrared", "gruneisen_parameter": 1.4, "slope_cm-1_per_GPa": 4.3, "kinetic_energy_and_motion": "S 61%, Zn 38%"}, {"frequency_cm-1": 220, "symmetry": "B1", "allowed_in": "neither Raman nor infrared", "gruneisen_parameter": 1.09, "slope_cm-1_per_GPa": 3.8, "kinetic_energy_and_motion": "S 68%, Zn 29%"}, {"frequency_cm-1": 229, "symmetry": "E2", "allowed_in": "Raman", "gruneisen_parameter": 0.97, "slope_cm-1_per_GPa": 3.5, "kinetic_energy_and_motion": "S 78%, In 20%"}, {"frequency_cm-1": 229, "symmetry": "E1", "allowed_in": "Raman and infrared", "gruneisen_parameter": 0.96, "slope_cm-1_per_GPa": 3.5, "kinetic_energy_and_motion": "S 78%, In 20%"}, {"frequency_cm-1": 232, "symmetry": "E1", "allowed_in": "Raman and infrared", "gruneisen_parameter": 2.11, "slope_cm-1_per_GPa": 7.8, "kinetic_energy_and_motion": "S 74%, Zn 25%; stretches Zn–S"}, {"frequency_cm-1": 232, "symmetry": "E2", "allowed_in": "Raman", "gruneisen_parameter": 2.1, "slope_cm-1_per_GPa": 7.8, "kinetic_energy_and_motion": "S 74%, Zn 25%; stretches Zn–S"}, {"frequency_cm-1": 262, "symmetry": "A1", "allowed_in": "Raman and infrared", "gruneisen_parameter": 1.03, "slope_cm-1_per_GPa": 4.3, "kinetic_energy_and_motion": "S 88%"}, {"frequency_cm-1": 264, "symmetry": "B1", "allowed_in": "neither Raman nor infrared", "gruneisen_parameter": 1.15, "slope_cm-1_per_GPa": 4.8, "kinetic_energy_and_motion": "S 88%"}, {"frequency_cm-1": 294, "symmetry": "E1", "allowed_in": "Raman and infrared", "gruneisen_parameter": 1.28, "slope_cm-1_per_GPa": 6.0, "kinetic_energy_and_motion": "S 70%, Zn 29%; stretches Zn–S"}, {"frequency_cm-1": 294, "symmetry": "E2", "allowed_in": "Raman", "gruneisen_parameter": 1.28, "slope_cm-1_per_GPa": 6.0, "kinetic_energy_and_motion": "S 70%, Zn 29%; stretches Zn–S"}, {"frequency_cm-1": 306, "symmetry": "E2", "allowed_in": "Raman", "gruneisen_parameter": 1.16, "slope_cm-1_per_GPa": 5.6, "kinetic_energy_and_motion": "S 80%, In 20%"}, {"frequency_cm-1": 306, "symmetry": "E1", "allowed_in": "Raman and infrared", "gruneisen_parameter": 1.16, "slope_cm-1_per_GPa": 5.6, "kinetic_energy_and_motion": "S 80%, In 20%"}, {"frequency_cm-1": 308, "symmetry": "A1", "allowed_in": "Raman and infrared", "gruneisen_parameter": 1.37, "slope_cm-1_per_GPa": 6.7, "kinetic_energy_and_motion": "S 85%; stretches Zn–S"}, {"frequency_cm-1": 328, "symmetry": "B1", "allowed_in": "neither Raman nor infrared", "gruneisen_parameter": 1.58, "slope_cm-1_per_GPa": 8.2, "kinetic_energy_and_motion": "S 86%; stretches Zn–S"}, {"frequency_cm-1": 338, "symmetry": "A1", "allowed_in": "Raman and infrared", "gruneisen_parameter": 0.95, "slope_cm-1_per_GPa": 5.1, "kinetic_energy_and_motion": "S 83%"}, {"frequency_cm-1": 345, "symmetry": "B1", "allowed_in": "neither Raman nor infrared", "gruneisen_parameter": 0.72, "slope_cm-1_per_GPa": 4.0, "kinetic_energy_and_motion": "S 82%"}, {"frequency_cm-1": 401, "symmetry": "A1", "allowed_in": "Raman and infrared", "gruneisen_parameter": 0.84, "slope_cm-1_per_GPa": 5.4, "kinetic_energy_and_motion": "S 85%; stretches Zn–S"}, {"frequency_cm-1": 410, "symmetry": "B1", "allowed_in": "neither Raman nor infrared", "gruneisen_parameter": 0.82, "slope_cm-1_per_GPa": 5.3, "kinetic_energy_and_motion": "S 82%, Zn 16%; stretches Zn–S"}], "bulk_modulus_GPa": 63, "percent_change_of_axes_for_1_percent_of_volume": {"a": 0.29, "c": 0.42}}, "structure": {"cell": {"a": 3.864, "c": 30.315}, "sites": [["Zn", "2b", "1/3", "2/3", 0], ["Zn", "2b", "1/3", "2/3", 0.2538], ["In", "2a", 0, 0, 0.3763], ["In", "2b", "1/3", "2/3", 0.6433], ["S", "2b", "1/3", "2/3", 0.1096], ["S", "2b", "1/3", "2/3", 0.3273], ["S", "2b", "1/3", "2/3", 0.5207], ["S", "2b", "1/3", "2/3", 0.7255], ["S", "2b", "1/3", "2/3", 0.919]], "relaxed_in": "r²SCAN+rVV10", "starting_structure": "a calculated one from the Materials Project"}, "ground_state": {"method": "r²SCAN+rVV10", "program": "dft", "energy_above_hull_meV_per_atom": 85, "magnetic_order": "none"}, "notes_on_the_results": {"notes": ["The lowest frequency is too near zero to tell whether the crystal would distort, since for such a vibration a real one under 20 cm⁻¹ can't be told from an imaginary one.", "Its harmonic spectrum, by frozen waves, leaves it unsettled whether any mode is imaginary.", "The remaining notes are on the crystal's structure and ground state.", "In r²SCAN+rVV10, a gap as narrow as this crystal's is often half the real one, or less."]}, "run_times": {"this_property": ["r²SCAN+rVV10 relaxation in a fixed cell, 5 runs (18 atoms, 200 k-points): from 20 s (1 step) to 47 s (6 steps) on 16 vCPUs (AMD EPYC), summing to 2.7 min.", "r²SCAN+rVV10 finite-difference Γ-point phonons with their ground state, 4 runs (18 atoms): from 3.8 min (200 k-points) to 10 min (450 k-points) on 16 vCPUs, summing to 24 min.", "Together these used 7.3 vCPU-hours."]}}